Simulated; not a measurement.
{"formula": "La2Pt3", "space_group": "Immm", "property": "relaxed structure and formation energy", "method": {"name": "r²SCAN", "program": "our DFT code", "known_error": "On alloys and other crystals with few anions or none in our tests, it missed measured formation enthalpies by 0.05 eV per atom and volumes by 1.5% on average. Its competing phases and elements may have used any of our builds. Put on one zero, their energies agreed within 0.13 meV per atom in nine of ten, but about one magnetic run in fifty ended in another state."}, "notes": ["A learned potential took the relaxation's first steps, and DFT finished it. No distortion of lower symmetry was looked for, except any that an order of spins or orbitals brings, so the crystal may be unstable against one.", "The values with spin–orbit coupling rest on a further run, with no atom moved. All the others leave it out. In our tests on six compounds, our DFT code and VASP differed by 0.01 eV per atom on average in the coupling's effect on the formation energy.", "The hull is built from a list of measured and predicted phases of these elements, in the same method. Most of those were relaxed by a learned potential and then loosely by DFT, which in a few left the potential's cell as it was.", "In our tests the cohesive energies of 22 transition metals missed by 0.4 eV per atom on average, and a compound carries its elements' errors in proportion.", "The states at the Fermi level are averaged over about 0.1 eV.", "A label such as Pt1 counts that element's sites, in the structure's order.", "The formation energy is relative to double hcp La and fcc Pt."], "values": {"formation_energy_eV_per_atom": -1.175, "energy_above_hull_meV_per_atom": 37, "cohesive_energy_eV_per_atom": 6.16, "band_gap_eV": 0.0, "states_at_fermi_level_per_eV_per_atom": 0.53, "unenhanced_sommerfeld_coefficient_mJ_per_K2_per_mol_of_atoms": 1.26, "density_g_per_cm3": 12.45, "volume_Å3_per_atom": 23.02, "magnetic_order": "none", "formation_energy_with_spin_orbit_eV_per_atom": -1.125, "band_gap_with_spin_orbit_eV": 0.0, "states_at_fermi_level_with_spin_orbit_per_eV_per_atom": 0.55, "dimensions_of_bonding": 3, "is_polar": false, "nearest_neighbours_Å": {"Pt–Pt": 2.73, "La–Pt": 3.01}, "neighbours": {"La": "8 Pt (2 at 3.01, 2 at 3.05 and 4 at 3.10 Å) and 5 La (1 at 3.68 and 4 at 4.00 Å) [2 more Pt at 3.86 Å]", "Pt1": "4 Pt at 2.91 Å and 4 La at 3.05 Å", "Pt2": "3 Pt (1 at 2.73 and 2 at 2.91 Å) and 6 La (2 at 3.01 and 4 at 3.10 Å)"}, "lowest_mixture_of_other_formulas": [{"formula": "La3Pt4", "space_group": "R-3", "share_of_atoms": 0.77, "formation_energy_eV_per_atom": -1.23, "structure_is_from": "the Materials Project"}, {"formula": "La7Pt16", "space_group": "I-42m", "share_of_atoms": 0.23, "formation_energy_eV_per_atom": -1.148, "structure_is_by_analogy": true}], "energy_above_that_mixture_meV_per_atom": 37}, "structure": {"cell": {"a": 4.18, "b": 6.778, "c": 8.126}, "sites": [["La", "4i", 0, 0, 0.2739], ["Pt", "2b", 0, 0.5, 0.5], ["Pt", "4g", 0, 0.2983, 0]], "relaxed_in": "r²SCAN", "before_relaxation": {"source": "a calculated one from the Alexandria database", "space_group": "Immm", "cell": {"a": 4.166, "b": 6.811, "c": 8.191}, "sites": [["La", "4i", 0, 0, 0.2739], ["Pt", "2b", 0, 0.5, 0.5], ["Pt", "4g", 0, 0.2984, 0]]}}, "notes_on_the_results": {"notes": ["Another structure of this formula, one built by analogy with a form of La₂Ni₃, in space group Cmce, lies 3 meV per atom above the crystal, which counts as a tie, and its volume is about 2% smaller.", "The relaxed crystal is itself among the listed phases, one from Alexandria.", "No lower state came from starting with parallel or opposed spins."]}, "run_times": {"relaxation_and_ground_state": ["The learned potential PET-MAD, first guess at the structure, which DFT may not use (5 atoms): 11 s on 4 vCPUs (Intel Xeon).", "Our DFT code, r²SCAN single point, 11 runs: from 3 s (5 atoms, 288 k-points, light settings) to 24 s (10 atoms, 144 k-points, spin-polarised, light settings) on 4 vCPUs, summing to 2.2 min.", "Our DFT code, r²SCAN relaxation, 2 runs (5 atoms): 9 s (360 k-points, 5 steps) and 14 s (768 k-points, 4 steps) on 4 vCPUs (Intel Xeon 6975P-C).", "Our DFT code, r²SCAN single point with band energies (5 atoms, 360 k-points, bands at 300 k-points): 21 s on 4 vCPUs (Intel Xeon 6975P-C).", "Our DFT code, r²SCAN single point with density of states (5 atoms, 256 k-points, 2,048-point k-mesh for the density of states): 18 s on 4 vCPUs (Intel Xeon Platinum 8259CL).", "Our DFT code, r²SCAN+SOC single point with density of states (5 atoms, 256 k-points, 2,048-point k-mesh for the density of states): 3 s on one H100 GPU.", "Together these used 14 vCPU-minutes and 3 s of an H100."]}}